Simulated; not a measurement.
{"what": "Modifying a surface, as before an etch: O replaced by S, on a rearranged form of bare monoclinic ZrO₂(001)", "coverage": "9 exchanges in the cell, which is 8.4 per nm², or 9/4 for each (1×1) cell of the unreconstructed face", "series": "The coverage changes, through 1, 3, 6, 9 and 12 in the cell.", "method": "Plane-wave PAW DFT in our DFT code, with a smooth cutoff centred on 570 eV, a Γ-centred 2×2 mesh, a dipole correction, and Gaussian smearing of 0.02 eV, extrapolated to zero. Slabs and gases were relaxed in r²SCAN+rVV10. RPBE, rev-vdW-DF2 and HSE06 are single points on the r²SCAN+rVV10 structures and lattice, and of those only rev-vdW-DF2 has dispersion. The cell keeps the untreated lattice, so a modified layer can be strained. Energies have no zero-point, thermal or spin–orbit terms, and none is a barrier. Each slab's energy had a search for lower electronic states, spin-polarised ones included (a lighter one in HSE06). Each gas is the lowest of a few shapes, in each functional's own lowest spin, which needn't be the measured ground state.", "starting_surface": "Zr₃₂O₆₄, over 107.3 Å². The slab was cut from the bulk crystal, with 4 trilayers, of which the lowest is held. Its back is bare and relaxed. All that, and any count in its name, describes the surface as it was first made. A further search with nothing added, on learned potentials and then in DFT, found a rearranged form, which is the start here. Its energy against the first, in eV a cell, is -0.31 in r²SCAN+rVV10, -0.10 in RPBE and -0.19 in rev-vdW-DF2. Back bonds broken: 2 Zr–O. New ones: 2 Zr–O. A real surface needn't have this form.", "search": "Basin hopping with short anneals, on the learned potentials PET-MAD-XS and PET-MAD-S (1.6), which have no spin, tried 9,595 structures, with the added atoms on the surface, in its bonds and beneath it. From the lowest, 200 more were tried on another learned potential. The lowest from a search that began on the surface as it was first made was a start and a candidate too. The lowest structures on like materials were also tried here, first on a learned potential. The surface's own atoms could move, but none was added or lost beyond the exchange, which fixes only the net composition. A structure didn't count if a molecule had come off, if two like added atoms had bonded, if one lay among the held atoms, or if it stood over 6 Å above the starting top. DFT calculated 22 of them and relaxed 20, with PET-MAD-S choosing the optimiser's steps. The lowest in this cell needn't be the real surface's form, nor one that it can reach.", "known_errors": "This surface's values haven't been checked against measurements. On elemental metals, r²SCAN+rVV10 overbound 14 measured adatoms by a mean 12% of their bonds (0.41 eV), and RPBE erred by 5%. Against nine measured enthalpies of reactions among main-group gases, the bare electronic energies were off by a mean 2% (0.16 eV) in r²SCAN+rVV10, 8% in RPBE, 5% in rev-vdW-DF2 and 2% in HSE06. Against four of tungsten's fluorides, which also lack spin–orbit coupling, r²SCAN+rVV10 overbound by a mean 7% (0.9 eV). Removal energies haven't been checked against measurements, and aren't etch rates. They can jump by several eV between coverages, with how well the hole heals. Of about 1,600 whose remaining atoms another calculation also reached, a fifth were over 10% lower with the rest in its lowest known form. RPBE's removal energies can be far below the others'. In one test each on Si, TiN and HfO₂, relaxing the slabs in RPBE at its own volume raised them by 1, 5 and 19% (up to 0.65 eV), which closed under a fifth of that difference. A second search, twice as hard and from another seed, ended over 0.05 eV a cell above or below the first in 3 of 78 plain overlayers, and in 33 of 76 rebuilt layers. Those 33 differed by a median 3% of the mean reaction energy (0.04 eV), and four by over 10%. On the same structures and one k-point, VASP differed from our DFT code by a mean 0.7% in both 173 reaction energies (0.01 eV) and 100 removal energies (0.03 eV). Lower structures can still have been missed. A rebuilt layer's shift of levels depends on the structure that its search ended in, which all the methods share. In 76 such layers a second search moved it by a mean 22% (0.24 eV) in r²SCAN+rVV10, and by up to 2 eV, with a change of sign. It moved 78 plain overlayers' shifts by a mean 4%, and seven of those by 0.05 to 0.5 eV.", "lowest_structure_in_r²SCAN+rVV10": "Back bonds broken in the cell, besides those of the atoms that were exchanged: 2. Added atoms that lie beneath a neighbour: 1. Atoms other than H, N, O, S and halogens that lie over 1.2 Å from the starting places that they best match: 1 Zr (up to 1.4 Å). New bonds among the surface's own atoms: 2 Zr–O. These changes count from the rearranged start. Of the back bonds of the surface as it was first made it breaks fewer (1), so some may only undo that rearrangement.", "reaction_energies_eV (negative is downhill)": [{"reaction": "O(surface) + H₂S(g) → S(surface) + H₂O(g)", "mean_from_the_starting_surface": {"r²SCAN+rVV10": 0.18, "RPBE": 0.39, "rev-vdW-DF2": 0.22, "HSE06": 0.23}, "methods_on_its_sign": "they agree", "mean_from_6_to_9_in_the_cell": {"r²SCAN+rVV10": 0.72, "RPBE": 0.88, "rev-vdW-DF2": 0.7, "HSE06": 0.73}}, {"reaction": "O(surface) + 1/2 S₂(g) → S(surface) + 1/2 O₂(g)", "mean_from_the_starting_surface": {"r²SCAN+rVV10": 1.84, "RPBE": 1.98, "rev-vdW-DF2": 1.88, "HSE06": 1.9}, "methods_on_its_sign": "they agree"}], "the_modified_layer": {"about": "All in r²SCAN+rVV10, as means over each group. For the surface's own atoms, two numbers are the values before and after the modification. Bonds are judged by distance. A back bond joins two of the starting surface's atoms, other than H and terminal groups, and counts as broken once it's 25% longer or another atom has gone into it. ICOHP (more negative for a stronger covalent bond, and not a bond energy) and the bond order ICOBI come from our DFT code's own, still provisional projection, and compare only between bonds of the same elements. Bader's charges are left out where their basins are in doubt. Löwdin's depend on the projection, and show only trends.", "added_atoms": [{"atoms": "4 S, bonded to 3 Zr", "height_over_those_Å": 1.33, "Bader_charge_e": -1.13, "Löwdin_charge_e": -0.46, "S–Zr": {"length_Å": 2.617, "range_Å": [2.47, 2.95], "ICOHP_eV": -3.55, "ICOBI": 0.67}}, {"atoms": "4 S, bonded to 2 Zr", "height_over_those_Å": 1.53, "Bader_charge_e": -1.03, "Löwdin_charge_e": -0.4, "S–Zr": {"length_Å": 2.434, "range_Å": [2.39, 2.48], "ICOHP_eV": -4.98, "ICOBI": 1.01}}, {"atoms": "1 S, bonded to 3 Zr, with at least one of those over 0.6 Å above it", "height_over_those_Å": 0.19, "Bader_charge_e": -1.18, "Löwdin_charge_e": -0.48, "S–Zr": {"length_Å": 2.574, "range_Å": [2.51, 2.67], "ICOHP_eV": -3.41, "ICOBI": 0.57}}], "lowest_and_highest_added_atom_over_the_starting_top_Å": [-1.56, 0.56], "mean_distance_to_the_nearest_like_added_atom_Å": {"S": 3.46}, "the_surface's_atoms": [{"atoms": "1 Zr, bonded to 1 S of the added atoms", "rise_Å": 0.04, "Bader_charge_e": [2.69, 2.64], "change_of_Löwdin_charge_e": -0.06, "back_bonds_an_atom": {"before": 7.0, "kept": 6.0, "lost_in_the_exchange": 1.0}, "kept_back_bonds": {"to": "O", "length_Å": [2.16, 2.164], "ICOHP_eV": [-4.21, -4.06], "ICOBI": [0.533, 0.526]}}, {"atoms": "4 Zr, bonded to 2 S of the added atoms", "rise_Å": -0.19, "Bader_charge_e": [2.61, 2.45], "change_of_Löwdin_charge_e": -0.22, "back_bonds_an_atom": {"before": 5.5, "kept": 3.5, "lost_in_the_exchange": 2.0, "new": {"O": 0.5}}, "kept_back_bonds": {"to": "O", "length_Å": [2.19, 2.215], "ICOHP_eV": [-3.82, -3.79], "ICOBI": [0.497, 0.504]}}, {"atoms": "2 Zr, bonded to 3 S of the added atoms", "rise_Å": 0.11, "Bader_charge_e": [2.62, 2.41], "change_of_Löwdin_charge_e": -0.32, "back_bonds_an_atom": {"before": 5.5, "kept": 3.0, "broken": 0.5, "lost_in_the_exchange": 2.0}, "kept_back_bonds": {"to": "O", "length_Å": [2.151, 2.14], "ICOHP_eV": [-4.0, -4.07], "ICOBI": [0.526, 0.534]}}, {"atoms": "2 Zr, bonded to 4 S of the added atoms", "rise_Å": 0.37, "Bader_charge_e": [2.61, 2.32], "change_of_Löwdin_charge_e": -0.41, "back_bonds_an_atom": {"before": 5.5, "kept": 2.0, "broken": 0.5, "lost_in_the_exchange": 3.0}, "kept_back_bonds": {"to": "O", "length_Å": [2.208, 2.191], "ICOHP_eV": [-3.39, -3.56], "ICOBI": [0.433, 0.468]}}], "broken_back_bonds_in_the_cell": 2}, "levels_eV": {"about": "The edges are the highest filled and lowest empty levels on the mesh, from the vacuum over the top face. The whole slab's are often states of its untreated back, so the upper half's take only levels with a third or more of their weight above about the starting slab's middle, and can jump by 1 eV or more as a level crosses that share. They are a thin slab's, which may be surface states, and aren't the bulk's ionisation energy or electron affinity.", "edges": {"r²SCAN+rVV10": {"before": {"whole_slab": [-7.68, -3.7], "upper_half": [-8.02, -3.51]}, "after": {"whole_slab": [-7.17, -5.03], "upper_half": [-7.17, -5.03]}}, "HSE06": {"before": {"whole_slab": [-8.43, -3.37], "upper_half": [-8.76, -3.16]}, "after": {"whole_slab": [-7.52, -4.76], "upper_half": [-7.52, -4.76]}}}, "rise_of_the_vacuum_level_over_the_held_atoms'_potential": {"r²SCAN+rVV10": 0.96, "RPBE": 0.95, "rev-vdW-DF2": 0.81, "HSE06": 0.94}}, "other_structures": {"others_that_r²SCAN+rVV10_relaxed_to_within_0.01_to_0.2_eV_a_cell": 6, "some_with_other_sites_or_bonds (which needn't be the next lowest)": [{"r²SCAN+rVV10_energy_above_this_one_eV_a_cell": 0.06, "added_atoms": "8 S bonded to 3 Zr; 1 S bonded to 2 Zr. Broken bonds of the surface's own: 3. New ones: 4."}]}, "structure": {"about": "Relaxed in r²SCAN+rVV10, in Cartesian Å, and without its 52 deepest atoms.", "cell": [[10.255, 0.0, 0.0], [0.0, 10.464, 0.0], [0.0, 0.0, 29.0]], "added": ["S 8.09 2.02 12.63", "S 2.94 7.29 12.61", "S 10.08 9.07 12.59", "S 3.18 0.44 12.56", "S 4.66 3.76 12.47", "S 6.46 9.37 12.30", "S 1.29 4.28 12.24", "S 7.69 5.59 12.19", "S 0.55 1.20 10.52"], "others": ["Zr 8.66 0.06 11.27", "Zr 2.61 2.44 11.21", "Zr 3.68 5.58 11.11", "Zr 6.69 3.15 11.03", "Zr 1.47 8.34 10.94", "Zr 4.63 10.29 10.74", "Zr 9.71 5.01 10.73", "Zr 7.00 7.53 10.71", "O 5.51 1.61 10.37", "O 0.21 6.81 10.34", "O 5.22 6.69 10.32", "O 3.18 9.09 9.83", "O 8.30 3.77 9.78", "O 8.29 8.95 9.77", "O 3.18 3.82 9.74", "O 3.25 1.19 9.43", "O 8.12 1.09 9.40", "O 2.82 6.44 9.38", "O 8.14 6.39 9.30", "O 5.78 9.02 9.21", "O 5.87 3.87 9.13", "O 0.49 4.02 9.11", "O 0.81 8.93 8.99", "Zr 9.49 2.37 8.51", "Zr 4.31 7.61 8.49", "Zr 4.52 2.48 8.44", "Zr 9.58 7.64 8.43", "Zr 2.09 10.32 8.21", "Zr 7.25 10.15 8.16", "Zr 2.05 4.93 8.15", "Zr 7.23 4.97 8.09", "O 5.73 1.04 7.66", "O 5.68 6.34 7.64", "O 0.61 1.17 7.58", "O 0.58 6.31 7.58"]}, "second_search": {"method": "A random sample of series was searched again, twice as hard and from another seed, with the same DFT. The rest of this record is the first search's.", "lowest_structure_in_r²SCAN+rVV10": "Back bonds broken in the cell, besides those of the atoms that were exchanged: 1. Added atoms that lie beneath a neighbour: 1. Atoms other than H, N, O, S and halogens that lie over 1.2 Å from the starting places that they best match: 2 Zr (up to 1.4 Å). New bonds among the surface's own atoms: 2 Zr–O.", "mean_energy_of O(surface) + H₂S(g) → S(surface) + H₂O(g), eV": {"r²SCAN+rVV10": 0.18, "RPBE": 0.39, "rev-vdW-DF2": 0.22}, "rise_of_the_vacuum_level_eV": {"r²SCAN+rVV10": 0.96, "RPBE": 0.95, "rev-vdW-DF2": 0.81}}, "run_times": ["r²SCAN+rVV10 relaxation of the starting surface in our DFT code, with other functionals' single points, 2 runs (96 atoms): 742 to 1,550 s each on 16 vCPUs (Intel Xeon).", "r²SCAN+rVV10 relaxations of a gas in our DFT code, with other functionals' single points, 4 runs (2 to 3 atoms): 143 to 800 s each on 8 vCPUs (AMD EPYC).", "relaxations with the treatment undone, on the learned potential PET-MAD-S (1.6): 259 s on 16 vCPUs (AMD EPYC).", "HSE06 single points in our DFT code, from r²SCAN+rVV10's states (96 atoms): 938 s on 32 vCPUs (Intel Xeon).", "basin hopping on the learned potentials PET-MAD-XS and PET-MAD-S (1.6), 6 runs (96 atoms): 1,455 to 4,506 s each on 16 vCPUs (AMD EPYC, Intel Xeon).", "random changes to structures, with no calculation, 2 runs: 9 to 11 s each on 4 vCPUs (AMD EPYC).", "relaxations with a learned potential, and not DFT, 3 runs (96 atoms): 2 to 11 s each on one shared H100.", "r²SCAN+rVV10 relaxations of a coverage's candidates in our DFT code, with other functionals' single points, 2 runs (96 atoms): 2,544 to 2,580 s each on 16 vCPUs (AMD EPYC).", "HSE06 single points in our DFT code, from r²SCAN+rVV10's states (96 atoms): 40 s on one H100."]}